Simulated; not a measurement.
{"formula": "SrTiO3", "space_group": "Pm-3m", "property": "a dopant's or impurity's charge states, levels and formation energy", "of": {"defect": "Sn on Sr's site"}, "series": ["Guests on Sr's site in SrTiO3 (Pm-3m)", "Sn on Sr's site in different crystals"], "results": {"r²SCAN": {"method": {"name": "r²SCAN supercell at one k-point, searched from several starting structures in PBEsol, corrected for its size, and set against HSE06's band edges, with the energies of the states that are stable or nearly so from a larger supercell of 130 atoms", "program": "VASP 6.6.1 for the supercells and the alignment of the band edges, and our DFT code for the host's permittivities, gap in HSE06 and competing phases, with our own scripts for the search, the relaxations and the size correction", "known_error": "As it's run here, against 16 measured levels of s and p elements on a site (12 in Si or Ge), this method was 0.09 eV off on average, or 7% of the gap (34% at worst), where guessing mid-gap is 31% off. That passed our mark. It gave no value for 2 more. The tests of the method as it's run here weren't blind: the calculation, and our rules for which values count, were refined after results on those cases had been seen, though nothing was fitted to them. Formation energies were checked only for 8 interstitial 3d metals in Si, and were 0.43 eV (16%) from measured ones on average, and mostly too low.", "formation_energies": "They are VASP's, all lowered by 0.07 eV, which is our DFT code's difference from it on single points at a charge of +2, each with its own elements. That is because VASP's PAW files here are lighter."}, "values": {"host_band_gap_in_HSE06_eV": 3.33, "stable_charges": [2, 0], "further_charges_may_be_stable": true, "transition_levels": [{"charges": "+2/0", "above_valence_band_eV": 2.07, "below_conduction_band_eV": 1.26}], "formation_energy_with_fermi_level_at_valence_band_top_eV": {"+2": -3.4, "+1": -0.93, "0": 0.74}, "formation_energy_with_fermi_level_in_mid_gap_eV": -0.06, "growth_for_these_energies": {"favours_the_defect": "most", "chemical_potentials_from_elements_at_0_K_eV": {"Sn": 0.0, "Sr": -4.45}, "in_equilibrium_with": ["elemental Sn", "solid SnO₂ from the Materials Project", "solid TiO₂ from the Materials Project"]}, "capture_of_a_carrier": {"charge_before": 0, "captures": "hole", "zero_phonon_line_eV": 1.68, "relaxation_energy_eV": 1.06, "mean_phonon_energy_meV": null, "huang_rhys_factor": null, "classical_barrier_to_nonradiative_capture_eV": 0.09, "emission_peak_if_radiative_eV": 0.62, "emission_width_at_300_K_eV": null}}, "bader_charges": {"method": "Bader's partition of r²SCAN's density in our DFT code, on VASP's structures and spins, in units of e. They are usually much smaller than formal charges.", "by_the_cell's_charge": {"+2": {"guest": 2.47, "atom_that_it_replaces": 1.63, "nearest_neighbours": [{"element": "O", "count": 6, "mean_charge": -1.3, "in_the_perfect_crystal": -1.32}]}, "0": {"guest": 1.45, "atom_that_it_replaces": 1.63, "nearest_neighbours": [{"element": "O", "count": 6, "mean_charge": -1.32, "in_the_perfect_crystal": -1.32}]}}}, "second_code": {"method": "Our DFT code repeated the stable states in r²SCAN as single points on VASP's structures and spins, with its own PAW files and its own energies of the elements. It then searched each for a lower electronic state, with the spin free and the atoms held. The structures, the band edges, any change in a larger supercell and any hydrogen-like estimate are taken from the first calculation, so those aren't checked.", "levels_above_valence_band": {"(+2/0)": {"VASP_eV": 2.07, "dft_eV": 2.1, "difference_as_percent_of_the_gap": 1.0}}, "formation_energy_from_the_elements_in_mid_gap": {"VASP_eV": 4.45, "dft_eV": 4.38, "difference_as_percent": -1.6}, "search_by_charge": {"+2": "It found no state more than 0.05 eV lower.", "0": "It found no state more than 0.05 eV lower."}}, "g0w0": {"method": "Our DFT code ran G₀W₀ from r²SCAN, without spin–orbit coupling, on the host's own cell, with a k-mesh of 4×4×4, and on the defect's closed shells, with the supercell's 60 sites and one k-point. A closed shell's quasiparticle gives the level with the atoms held, and our own code corrects that for the cell's size, taking its charge as a point. VASP's energy of the relaxation that follows is added where an electron leaves, and subtracted where one arrives. A level that takes several electrons at once is the mean of its steps. These levels weren't converged in the cell's size or checked against measurements, and a d or f level can depend strongly on the functional from which G₀W₀ starts.", "host's_gap_eV": 3.41, "levels": {"(+2/0)": {"r²SCAN's_level_as_percent_of_HSE06's_gap": 62, "G₀W₀'s_level_above_its_valence_band_eV": 1.98, "as_percent_of_its_gap": 58, "steps": [{"from_charge": 2, "to_charge": 1, "G₀W₀'s_level_with_the_atoms_held_eV": 3.7, "r²SCAN's_relaxation_energy_eV": 1.22, "change_in_a_larger_supercell_eV": 0.12}, {"from_charge": 0, "to_charge": 1, "G₀W₀'s_level_with_the_atoms_held_eV": 0.27, "r²SCAN's_relaxation_energy_eV": 1.06, "change_in_a_larger_supercell_eV": 0.02}]}}}}, "HSE06": {"method": {"name": "HSE06 supercell at one k-point, with the atoms relaxed from where r²SCAN left them after a search in PBEsol, and corrected for its size, with r²SCAN's changes of energy in a larger supercell of 130 atoms", "program": "Our DFT code, after the semilocal runs in VASP 6.6.1, with our own scripts for the search, the relaxations and the size correction", "known_error": "As it's run here, against 18 measured levels of s and p elements on a site (13 in Si or Ge), this method was 0.08 eV off on average, or 9% of the gap (36% at worst), and mostly too high, where guessing mid-gap is 32% off. That passed our mark. The tests of the method as it's run here weren't blind: the calculation, and our rules for which values count, were refined after results on those cases had been seen, though nothing was fitted to them."}, "values": {"host_band_gap_eV": 3.33, "stable_charges": [2, 0], "further_charges_may_be_stable": true, "transition_levels": [{"charges": "+2/0", "above_valence_band_eV": 2.03, "below_conduction_band_eV": 1.3}]}}, "DD-RSH-CAM": {"method": {"name": "DD-RSH-CAM supercell at one k-point, with the atoms relaxed from where r²SCAN left them after a search in PBEsol, and corrected for its size, with r²SCAN's changes of energy in a larger supercell of 130 atoms", "program": "Our DFT code, after the semilocal runs in VASP 6.6.1, with our own scripts for the search, the relaxations and the size correction", "known_error": "As it's run here, against 16 measured levels of s and p elements on a site (13 in Si or Ge), this method was 0.10 eV off on average, or 10% of the gap (42% at worst), and mostly too high, where guessing mid-gap is 31% off. That passed our mark. It gave no value for 2 more. The tests of the method as it's run here weren't blind: the calculation, and our rules for which values count, were refined after results on those cases had been seen, though nothing was fitted to them."}, "values": {"host_band_gap_eV": 4.27, "stable_charges": [2, 0], "further_charges_may_be_stable": true, "transition_levels": [{"charges": "+2/0", "above_valence_band_eV": 2.45, "below_conduction_band_eV": 1.82}]}}}, "agreement": "The functionals r²SCAN, HSE06 and DD-RSH-CAM agree that this defect can turn positive (a donor level), and that it is stable at a charge of +2 and 0. A level counts here however deep it is, and needn't dope the crystal. Further charges may be stable in each. The one level that can be compared is (+2/0): r²SCAN, HSE06 and DD-RSH-CAM put it 62%, 61% and 57% of the way up their gaps, and differ by 5% of the gap. These results aren't independent: the hybrids start from r²SCAN's structures and spins, or from each other's, and try no other charge, and r²SCAN takes HSE06's band edges.", "formation_energy_from_the_elements_in_mid_gap": {"about": "The guest comes from its element at 0 K, and any atom that it replaces returns to its own, so no compound limits their chemical potentials. The Fermi level is in the middle of HSE06's gap, and each method has its own lowest charge there. The elements have r²SCAN's structures and magnetic orders in each method, but for weak moments and moves worth under 0.05 eV, and any change that r²SCAN found in a larger supercell is added in each. Unless it's noted otherwise, the r²SCAN and rev-vdW-DF2 values are VASP's, shifted by our DFT code's difference from it on single points in r²SCAN. The HSE06 value comes from the same code and supercells as its levels, with no dispersion forces. The rev-vdW-DF2 value comes from single points in VASP on r²SCAN's structures and spins, at each charge within 0.5 eV of the lowest in r²SCAN. HSE06's and rev-vdW-DF2's formation energies haven't been checked against measurements.", "r²SCAN": {"program": "VASP, shifted towards our DFT code", "charge": 2, "energy_eV": 4.38}, "HSE06": {"program": "our DFT code", "charge": 2, "energy_eV": 4.3, "by_charge_with_fermi_level_at_valence_band_top_eV": {"+2": 0.97, "0": 5.03}}, "rev-vdW-DF2": {"program": "VASP, shifted towards our DFT code", "charge": 2, "energy_eV": 4.31}, "agreement": {"on_the_sign": "they agree", "spread_eV": 0.08, "spread_as_percent_of_the_mean_size": 2}}, "explaining_quantities": {"about": "These are for the first supercell, and the charges that came out stable, except those whose energy is only an estimate. Each functional relaxes from the last one's structure, and stops once it's predicted to gain under 8 meV more (16 in r²SCAN, after its first step), so distances may be a few hundredths of an Å off its own minimum, or still the last one's. One k-point can split bonds that should be equal, by as much as 6% for a soft centre in a narrow gap, and so a splitting of that size doesn't show a real distortion. A guest's move off its site may be false too. Orbitals are Kohn–Sham ones at the supercell's one k-point, which misses the band edges, and count from that functional's own valence-band top with no correction for the cell's charge, so they aren't transition levels. The nearest atoms needn't all be bonded.", "host_band_edges_on_r²SCAN's_structure_with_the_mean_potentials_aligned": {"r²SCAN": {"valence_band_top_eV": 0.0, "conduction_band_bottom_eV": 2.24}, "HSE06": {"valence_band_top_eV": -0.7, "conduction_band_bottom_eV": 2.63}}, "r²SCAN": {"moments_and_shares": "within VASP's atomic spheres", "nearest_atoms_of_the_replaced_atom_Å": {"O": [2.76, 2.76, 2.76, 2.76, 2.76, 2.76, 2.76, 2.76, 2.76, 2.76, 2.76, 2.76]}, "by_charge": {"+2": {"nearest_atoms_Å": {"O": [2.14, 2.15, 2.15, 2.17, 2.18, 2.18, 3.12, 3.12, 3.13], "Ti": [2.96, 3.27, 3.28]}, "guest_off_its_site_Å": 0.58, "largest_move_of_a_host_atom_Å": 0.72, "the_cell's_moment_μB": 0, "highest_filled_orbital": {"eV": -0.41, "percent_on_the_guest": 0}, "lowest_empty_orbital": {"eV": 2.58, "percent_on_the_guest": 16}}, "0": {"nearest_atoms_Å": {"O": [2.3, 2.35, 2.54, 2.61, 2.68, 2.73, 2.98, 2.99, 3.0, 3.07, 3.21], "Ti": [3.11]}, "guest_off_its_site_Å": 0.37, "largest_move_of_a_host_atom_Å": 0.21, "the_cell's_moment_μB": 0, "highest_filled_orbital": {"eV": 0.38, "percent_on_the_guest": 39}, "lowest_empty_orbital": {"eV": 2.71, "percent_on_the_guest": 0}}}}, "HSE06": {"moments_and_shares": "Hirshfeld's and Voronoi's, in our DFT code", "nearest_atoms_of_the_replaced_atom_Å": {"O": [2.76, 2.76, 2.76, 2.76, 2.76, 2.76, 2.76, 2.76, 2.76, 2.76, 2.76, 2.76]}, "by_charge": {"+2": {"nearest_atoms_Å": {"O": [2.14, 2.14, 2.15, 2.15, 2.16, 2.16, 3.13, 3.14, 3.14], "Ti": [2.95, 3.29, 3.3]}, "guest_off_its_site_Å": 0.57, "largest_move_of_a_host_atom_Å": 0.72, "the_cell's_moment_μB": 0, "highest_filled_orbital": {"eV": -0.46, "percent_on_the_guest": 0}, "lowest_empty_orbital": {"eV": 3.78, "percent_on_the_guest": 18}}, "0": {"nearest_atoms_Å": {"O": [2.23, 2.31, 2.46, 2.63, 2.78, 2.81, 2.9, 2.96, 3.03, 3.15, 3.25], "Ti": [3.08]}, "guest_off_its_site_Å": 0.45, "largest_move_of_a_host_atom_Å": 0.17, "the_cell's_moment_μB": 0, "highest_filled_orbital": {"eV": 0.65, "percent_on_the_guest": 40}, "lowest_empty_orbital": {"eV": 3.96, "percent_on_the_guest": 0}}}}, "DD-RSH-CAM": {"moments_and_shares": "Hirshfeld's and Voronoi's, in our DFT code", "nearest_atoms_of_the_replaced_atom_Å": {"O": [2.76, 2.76, 2.76, 2.76, 2.76, 2.76, 2.76, 2.76, 2.76, 2.76, 2.76, 2.76]}, "by_charge": {"+2": {"nearest_atoms_Å": {"O": [2.13, 2.14, 2.15, 2.15, 2.15, 2.16, 3.13, 3.14, 3.14], "Ti": [2.94, 3.3, 3.3]}, "guest_off_its_site_Å": 0.59, "largest_move_of_a_host_atom_Å": 0.72, "the_cell's_moment_μB": 0, "highest_filled_orbital": {"eV": -0.46, "percent_on_the_guest": 0}, "lowest_empty_orbital": {"eV": 4.62, "percent_on_the_guest": 23}}, "0": {"nearest_atoms_Å": {"O": [2.23, 2.29, 2.38, 2.71, 2.81, 2.86, 2.88, 2.93, 2.99, 3.21, 3.26], "Ti": [3.05]}, "guest_off_its_site_Å": 0.48, "largest_move_of_a_host_atom_Å": 0.14, "the_cell's_moment_μB": 0, "highest_filled_orbital": {"eV": 0.94, "percent_on_the_guest": 44}, "lowest_empty_orbital": {"eV": 4.88, "percent_on_the_guest": 0}}}}}, "structure": {"host": {"relaxed_in": "r²SCAN", "relaxed_by": "our DFT code", "cell": {"a": 3.907}, "sites": [["Sr", "1a", 0, 0, 0], ["Ti", "1b", 0.5, 0.5, 0.5], ["O", "3c", 0, 0.5, 0.5]], "starting_structure": "a measured one from the Crystallography Open Database"}, "defect_in_r²SCAN": {"supercell_vectors_Å": [[3.907, 7.813, 3.907], [3.907, 3.907, -7.813], [-3.907, 7.813, -3.907]], "the_16_nearest_atoms_from_the_guest_by_charge_Å": {"+2": [["O", 1.77, -1.14, 0.38], ["O", 0.39, 1.79, -1.12], ["O", -1.12, 0.39, 1.79], ["O", -1.7, 0.33, -1.31], ["O", -1.32, -1.7, 0.34], ["O", 0.32, -1.31, -1.72], ["Ti", -1.7, -1.71, -1.71], ["O", 2.57, 0.36, -1.74], ["O", -1.75, 2.56, 0.36], ["O", 0.36, -1.76, 2.57], ["Ti", 2.31, -1.6, -1.68], ["Ti", -1.61, -1.67, 2.31], ["Ti", -1.68, 2.31, -1.61], ["O", 0.39, 2.54, 2.24], ["O", 2.26, 0.38, 2.52], ["O", 2.54, 2.24, 0.39]], "0": [["O", -1.72, 0.11, -1.53], ["O", 0.3, -1.68, -1.61], ["O", -1.67, -1.9, 0.28], ["O", 0.3, 1.94, -1.73], ["O", -1.56, 0.12, 2.17], ["O", -1.63, 2.17, 0.28], ["O", 2.35, -1.81, 0.28], ["O", 2.4, 0.12, -1.77], ["O", 0.31, -1.99, 2.23], ["O", 2.27, 2.05, 0.27], ["Ti", -1.73, -1.91, -1.76], ["O", 0.3, 2.22, 2.3], ["Ti", -1.72, 2.1, -1.74], ["O", 2.2, 0.11, 2.37], ["Ti", -1.7, -1.86, 2.21], ["Ti", 2.23, -1.85, -1.73]]}}}, "notes": {"on all the methods": ["The perfect crystal gains by a distortion that a defect or a carrier set off in another calculation, so it is probably unstable at 0 K. These numbers count from the undistorted form, and a state whose cell has taken up that distortion comes out too low.", "Charges from +2 to 0 were calculated, in a supercell of 60 atoms whose images lie 9.6 Å apart. There, at one mean-value k-point, away from Γ, VASP relaxed 45 defect structures with PBEsol, and then, with r²SCAN, the best at each charge that the defect held. A relaxation stops, often at its first step in the second functional, once it is predicted to gain under 4 meV more in the first or 8 meV in the second (16 after its first step), and that gain is counted. One that runs out of steps may have up to 50 meV left. The size correction (after Kumagai and Oba) uses a static permittivity taken as over 200. In our DFT code's perturbation theory with r²SCAN a polar vibration is imaginary, at 91i cm⁻¹, so the crystal has no static permittivity of its own, and that vibration is taken as real and very soft. Of the structures in PBEsol, 28 began from random distortions, at charges of +2, +1 and 0. Where PBEsol left other forms near the best there, the lowest few were relaxed in r²SCAN too. Last, six in PBEsol began from the best structure of a nearby charge. That stage found no clearly lower state that is counted. Since the first supercell's size can decide between close structures, two more of them, at a charge of 0, were relaxed in r²SCAN in a larger one too. No clearly lower state came of that.", "No run was made at a negative charge, since the search stops where PBEsol shows no level of the defect's own for more electrons, so such a state isn't ruled out.", "Only the nearest neighbours are listed, so longer bonds may be left out.", "Every value leaves out spin–orbit coupling, which in r²SCAN narrows the host's gap by 0.02 eV (1%).", "The host was relaxed with its symmetry kept. On a coarser k-mesh that both codes took, VASP's gap with the supercell's PAW files differs from our DFT code's in HSE06 by −0.077 eV (−2.3%), and in DD-RSH-CAM by −0.089 eV (−2.1%). The conduction-band bottom is set by our DFT code's gap, so depths below it from VASP's cells would change by as much against VASP's own.", "DD-RSH-CAM's share of exact exchange comes from the electronic permittivity in r²SCAN, and wasn't made self-consistent. Fitted to the screening in the random-phase approximation on r²SCAN's bands, its inverse range is 1.43 Å⁻¹.", "The search can still miss a lower structure. In 91 settled defects of a random sample, twelve further random starting structures at each charge that they held lowered the least energy at some Fermi level by over 0.1 eV in 11, in r²SCAN's first supercell. The median of those falls was 0.4 eV (17% of the gap), and the largest 1.9 eV. Counting unstable charges too, 27 of 424 states fell by over 0.1 eV. This record's values include no such further random structures.", "To scale any error here, 0.1 eV is 3% of this crystal's gap in HSE06. The tests and other runs of ours that the methods' notes cite mostly used earlier builds of the programs."], "on r²SCAN": ["Aligned by the mean electrostatic potential, HSE06's valence-band top lies 0.70 eV below r²SCAN's, and its conduction-band bottom 0.39 eV above r²SCAN's, whose gap is 2.24 eV with the supercell's settings. Unless it is said below, a deep level stays put while those edges move, so its depth changes by that edge's shift.", "With r²SCAN, VASP also relaxed the states that are stable or nearly so in a larger supercell, of 130 atoms whose images lie 12.4 Å apart, and corrected them likewise. That changed their energies by −0.18 eV at +2, −0.05 eV at +1 and −0.03 eV at 0. The results include those changes, while the structures and the relaxation that follows a capture are the first cell's. Any other charge takes the change of the nearest one that was repeated. Counting from the valence-band top, the first cell alone gave (+2/0) at 2.00 eV. A still larger cell might move the formation energy by up to as much again, either way.", "The level (+2/0) takes more than one electron at once (negative U), and there the charge +1 lies 0.39 eV higher.", "At a charge of +2, it has 6 O at 2.14 to 2.18 Å, where Sr had 12 O at 2.76 Å (of which 6 O are now 3.12 to 3.41 Å away), and lies 0.6 Å off the site, and 3 O atoms have moved 0.7 Å towards the defect's site. At a charge of 0, it has 6 O at 2.30 to 2.73 Å, where Sr had 12 O at 2.76 Å (of which 6 O are now 2.98 to 3.24 Å away), and lies 0.4 Å off the site.", "At a charge of 0 the defect can capture a hole from the valence-band top, which frees 1.68 eV. The atoms then move, by 3.8 amu^½ Å in mass-weighted distance, and give 1.06 eV to phonons, so the emission peaks at 0.62 eV. Of that relaxation, 0.39 eV is the correction for the cell's size, mostly for the ions' polarisation beyond it. The motion and its forces are only those within the cell. The two states' parabolas cross 0.09 eV up, which is the classical barrier to capture without light. Any error in HSE06's gap passes into these energies. This capture is at the level (+1/0), 1.68 eV above the valence-band top and 1.65 eV below the conduction-band bottom. That isn't among the levels above, since the state at a charge of +1 misses being stable by 0.39 eV where it comes nearest. In that state, with one unpaired electron and 44% of the atoms' spin on one Sn, it has 6 O at 2.12 to 2.52 Å, where Sr had 12 O at 2.76 Å (of which 6 O are now 3.18 to 3.40 Å away), and lies 0.6 Å off the site. With the atoms held, the captured hole's level lies near its band as the supercell's own run has that, which needn't be at the edge from which these energies count. So it may be mixed with that band's states, which would weaken the forces, and the phonons' energy, the Huang–Rhys factor and any emission's width aren't settled. The hole is taken from its band's edge, though by this method it first traps itself in this crystal, by perhaps 0.15 eV, which would lower the zero-phonon line by as much. In our tests of an earlier version of this method in GaN, emission peaks were 0.15 to 0.9 eV too low, or 4 to 26% of its gap.", "O₂ is taken as no richer than at 1000 K and 1 bar, and all else is at 0 K. With the Fermi level less than 1.70 eV above the valence-band top its energy is below zero, so it would form until it had pushed the Fermi level back.", "In such a compound of Ti, HSE06's gap may be too wide as well as too narrow, and the levels' depths err with it. The edges' error also passes into the formation energies of charged states, and of those with a shallow or localised carrier.", "The chemical potentials rest on energies at 0 K in r²SCAN, by our DFT code, of the elements, the host and any competing phases, each relaxed within its symmetry and searched for lower magnetic states in small cells. Those phases were picked from lists of known and predicted crystals by earlier calculations and learned potentials' estimates, so one may have been missed. Unmeasured cells that seem to be only the host with a little of the guest weren't counted."], "on HSE06": ["Our DFT code then relaxed the perfect cell and three of the defect's structures in HSE06, on the same lattice. The perfect cell's atoms hardly moved. The valence-band top is the perfect cell's highest level, moved by HSE06's step from its k-point to the true top, and the gap of 3.3 eV is HSE06's by our DFT code.", "At each structure's end our DFT code searched for a lower electronic state, with the net spin free. The atoms were held in that search, so it can miss a state that is lower only once they have moved. For the states that count it found none more than 0.03 eV lower.", "With r²SCAN, VASP also relaxed the states that are stable or nearly so in a larger supercell, of 130 atoms whose images lie 12.4 Å apart, and corrected them likewise. That changed their energies by −0.18 eV at +2, −0.05 eV at +1 and −0.03 eV at 0. HSE06 wasn't run in that cell, and its energies at those charges are given the same changes. Any other charge takes the change of the nearest one that was repeated.", "As the Fermi level rises through the gap, the defect's charge goes from +2 to 0. (+2/0) lies 2.03 eV above the valence-band top and 1.30 eV below the conduction-band bottom. It takes more than one electron at once (negative U), and there the charge +1 lies 0.45 eV higher. No negative state was found to be stable in the gap.", "Counting from the valence-band top, the study from r²SCAN's energies, in the same gap, has (+2/0) at 2.07 eV.", "At a charge of +2, it has 6 O at 2.15 Å, where Sr had 12 O at 2.76 Å (of which 6 O are now 3.13 to 3.44 Å away), and lies 0.6 Å off the site, and 3 O atoms have moved 0.7 Å towards the defect's site. At a charge of 0, it has 7 O at 2.23 to 2.90 Å, where Sr had 12 O at 2.76 Å (of which 5 O are now 2.96 to 3.29 Å away), and lies 0.4 Å off the site.", "The defect's own relaxation in HSE06 gained 0.10 eV at +2, 0.09 eV at +1 and 0.09 eV at 0.", "The following capture's numbers are only for information, and aren't settled, since one of its two states isn't counted as stable. At a charge of +1 the defect can capture an electron from the conduction-band bottom, which frees 1.75 eV. The atoms then move, by 4.4 amu^½ Å in mass-weighted distance, and give 1.36 eV to phonons, so the emission peaks at 0.39 eV. Of that relaxation, 0.38 eV is the correction for the cell's size, mostly for the ions' polarisation beyond it. The motion and its forces are only those within the cell. By the forces that set off that motion, the phonons' mean energy is 50 meV, and so the Huang–Rhys factor is 27. That makes the band 0.62 eV wide at half its height in the cold, and 0.71 eV at 300 K. The two states' parabolas cross 0.03 eV up, which is the classical barrier to capture without light. Any error in HSE06's gap passes into these energies. This capture is at the level (+1/0), 1.58 eV above the valence-band top and 1.75 eV below the conduction-band bottom. That isn't among the levels above, since the state at a charge of +1 misses being stable by 0.45 eV where it comes nearest. In that state, with one unpaired electron and 44% of the atoms' spin on one Sn, it has 6 O at 2.09 to 2.50 Å, where Sr had 12 O at 2.76 Å (of which 6 O are now 3.17 to 3.43 Å away), and lies 0.6 Å off the site.", "In such a compound of Ti, HSE06's gap may be too wide as well as too narrow, and the levels' depths err with it."], "on DD-RSH-CAM": ["Our DFT code then relaxed the perfect cell and three of the defect's structures in DD-RSH-CAM, on the same lattice. The perfect cell's atoms hardly moved. The valence-band top is the perfect cell's highest level, moved by DD-RSH-CAM's step from its k-point to the true top, and the gap of 4.3 eV is DD-RSH-CAM's by our DFT code. DD-RSH-CAM's share of exact exchange falls from 100% at short range to 18% at long range, which is the inverse of the crystal's electronic permittivity, and is half way between at 0.3 Å. Where a band edge is made of d levels whose shell isn't full, DD-RSH-CAM's gap can be far too wide: by 1 to 3 eV in the monoxides from MnO to NiO (Liu et al., 2020, J. Phys.: Condens. Matter 32, 015502). In our tests it is 0.7 eV too wide in TiO₂, whose shell is empty, and in LiCoO₂, whose cobalt has no moment, it is 6.5 eV where HSE06 gives 4.2.", "At each structure's end our DFT code searched for a lower electronic state, with the net spin free. The atoms were held in that search, so it can miss a state that is lower only once they have moved. For the states that count it found none more than 0.03 eV lower.", "With r²SCAN, VASP also relaxed the states that are stable or nearly so in a larger supercell, of 130 atoms whose images lie 12.4 Å apart, and corrected them likewise. That changed their energies by −0.18 eV at +2, −0.05 eV at +1 and −0.03 eV at 0. DD-RSH-CAM wasn't run in that cell, and its energies at those charges are given the same changes. Any other charge takes the change of the nearest one that was repeated.", "As the Fermi level rises through the gap, the defect's charge goes from +2 to 0. (+2/0) lies 2.45 eV above the valence-band top and 1.82 eV below the conduction-band bottom. It takes more than one electron at once (negative U), and there the charge +1 lies 0.41 eV higher. No negative state was found to be stable in the gap.", "Counting from the valence-band top, the study from r²SCAN's energies, in HSE06's gap of 3.3 eV, has (+2/0) at 2.07 eV. That puts (+2/0) 1.26 eV below HSE06's conduction-band bottom.", "At a charge of +2, it has 6 O at 2.15 Å, where Sr had 12 O at 2.76 Å (of which 6 O are now 3.13 to 3.44 Å away), and lies 0.6 Å off the site, and 3 O atoms have moved 0.7 Å towards the defect's site. At a charge of 0, it has 8 O at 2.23 to 2.93 Å, where Sr had 12 O at 2.76 Å (of which 4 O are now 2.99 to 3.30 Å away), and lies 0.5 Å off the site.", "The defect's own relaxation in DD-RSH-CAM gained 0.13 eV at +2, 0.12 eV at +1 and 0.15 eV at 0.", "The following capture's numbers are only for information, and aren't settled, since one of its two states isn't counted as stable. At a charge of +1 the defect can capture an electron from the conduction-band bottom, which frees 2.23 eV. The atoms then move, by 5.0 amu^½ Å in mass-weighted distance, and give 1.50 eV to phonons, so the emission peaks at 0.73 eV. Of that relaxation, 0.39 eV is the correction for the cell's size, mostly for the ions' polarisation beyond it. The motion and its forces are only those within the cell. By the forces that set off that motion, the phonons' mean energy is 50 meV, and so the Huang–Rhys factor is 30. That makes the band 0.65 eV wide at half its height in the cold, and 0.75 eV at 300 K. The two states' parabolas cross 0.09 eV up, which is the classical barrier to capture without light. Any error in DD-RSH-CAM's gap passes into these energies. This capture is at the level (+1/0), 2.04 eV above the valence-band top and 2.23 eV below the conduction-band bottom. That isn't among the levels above, since the state at a charge of +1 misses being stable by 0.41 eV where it comes nearest. In that state, with one unpaired electron and 45% of the atoms' spin on one Sn, it has 6 O at 2.06 to 2.48 Å, where Sr had 12 O at 2.76 Å (of which 6 O are now 3.17 to 3.45 Å away), and lies 0.6 Å off the site."]}, "run_times": ["HSE06 single point, with a search for lower states, in our DFT code, 2 runs (60 atoms): 89 to 207 s each on 8 vCPUs (AMD EPYC).", "HSE06 relaxation, with a search for lower states, in our DFT code, 4 runs (60 atoms): 83 to 879 s each on 8 vCPUs (AMD EPYC, Intel Xeon).", "HSE06 band edges of the host in our DFT code (5 atoms): 6 s on 16 vCPUs (AMD EPYC).", "DD-RSH-CAM single point, with a search for lower states, in our DFT code, 2 runs (60 atoms): 231 to 386 s each on 8 vCPUs (AMD EPYC, Intel Xeon).", "DD-RSH-CAM relaxation, with a search for lower states, in our DFT code, 5 runs (60 atoms): 120 to 1,810 s each on 8 vCPUs (AMD EPYC, Intel Xeon).", "DD-RSH-CAM band edges of the host in our DFT code (5 atoms): 7 s on 16 vCPUs (AMD EPYC).", "HSE06 single point of a reference in our DFT code, 2 runs (1 to 2 atoms): 17 to 22 s each on 8 vCPUs (AMD EPYC).", "r²SCAN single point, with a search for lower states, in our DFT code, 3 runs (60 atoms): 43 to 75 s each on 8 vCPUs (AMD EPYC, Intel Xeon).", "r²SCAN single point of a reference in our DFT code, 2 runs (1 to 2 atoms): 3 s each on 8 vCPUs (AMD EPYC).", "G₀W₀ of the host in our DFT code (5 atoms): 16 s on 16 vCPUs (Intel Xeon).", "G₀W₀ of a doped supercell in our DFT code, 2 runs (60 atoms): 34 s each on 16 vCPUs (AMD EPYC)."]}